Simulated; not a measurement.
{"formula": "LaY2Co9", "space_group": "R-3m", "property": "relaxed structure and formation energy", "method": {"name": "r²SCAN", "program": "dft", "known_error": "On magnetic metals in our tests, it missed measured formation enthalpies by 0.08 eV per atom and volumes by 2% on average. Its competing phases and elements may have used any of our builds. Put on one zero, their energies agreed within 0.13 meV per atom in nine of ten, but about one magnetic run in fifty ended in another state."}, "notes": ["A learned potential took the relaxation's first steps, and DFT finished it. No distortion of lower symmetry was looked for, except any that an order of spins or orbitals brings, so the crystal may be unstable against one.", "The hull is built from a list of measured and predicted phases of these elements, in the same method. Most of those were relaxed by a learned potential and then loosely by DFT, which in a few left the potential's cell as it was.", "In our tests the cohesive energies of 22 transition metals missed by 0.4 eV per atom on average, and a compound carries its elements' errors in proportion.", "The states at the Fermi level are averaged over about 0.1 eV.", "A label such as Co1 counts that element's sites, in the structure's order.", "The formation energy is relative to double hcp La, hcp Y (ferromagnetic in r²SCAN, unlike the real metal; the moments lower that metal by about 40 meV per Y atom) and ferromagnetic fcc Co (lower in r²SCAN than its usual form).", "Our list of phases has no other structure of this formula, so none was compared.", "r²SCAN puts the magnetic metals Cr, Fe and Co too low in energy beside many of their compounds, so one that has been made can seem unstable, most of all where that element is among its competing phases. In our tests, the formation energies of CoSb, Co₂P, Zr₂Co, HfCo₂, FeGe, FeSi and Cr₃Si lay about 0.1 to 0.2 eV per atom above measured ones, but those of Pt's alloys with Cr or Fe (CrPt₃, FePt, FePt₃ and Fe₃Pt) lay about as far below.", "r²SCAN can give a metal moments that are too large, or that the real one lacks, and can choose the wrong order."], "caution": "Some of these results are doubtful; see the notes after them.", "values": {"formation_energy_eV_per_atom": -0.031, "energy_above_hull_meV_per_atom": 72, "cohesive_energy_eV_per_atom": 4.59, "band_gap_eV": 0.0, "states_at_fermi_level_per_eV_per_atom": 0.86, "unenhanced_sommerfeld_coefficient_mJ_per_K2_per_mol_of_atoms": 2.02, "density_g_per_cm3": 7.76, "volume_Å3_per_atom": 15.12, "magnetic_order": "ferromagnetic", "kind_of_order_is_decided_in_this_method": true, "net_moment_μB_per_formula_unit": 12.08, "dimensions_of_bonding": 3, "is_polar": false, "nearest_neighbours_Å": {"Co–Co": 2.35, "Y–Co": 2.94, "La–Co": 2.98}, "neighbours": {"La": "18 Co (6 at 2.98 and 12 at 3.23 Å) and 2 Y at 3.38 Å", "Y": "12 Co (6 at 2.94, 3 at 3.00 and 3 at 3.03 Å), 3 Y at 3.19 Å and 1 La at 3.38 Å", "Co1": "6 Co at 2.47 Å and 6 Y at 3.03 Å [icosahedron]", "Co2": "9 Co (3 at 2.35, 3 at 2.56 and 3 at 2.99 Å) and 3 La at 2.98 Å", "Co3": "7 Co at 2.35 to 2.64 Å, 3 Y (2 at 2.94 and 1 at 3.00 Å) and 2 La at 3.23 Å [icosahedron]"}, "lowest_mixture_of_other_formulas": [{"formula": "Y3Co8", "space_group": "Im-3m", "share_of_atoms": 0.513, "formation_energy_eV_per_atom": -0.14, "structure_is_by_analogy": true}, {"formula": "YCo11", "space_group": "I4_1/amd", "share_of_atoms": 0.32, "formation_energy_eV_per_atom": -0.06, "structure_is_from": "our own calculations"}, {"formula": "LaCo", "space_group": "P6_3/mmc", "share_of_atoms": 0.167, "formation_energy_eV_per_atom": -0.07, "structure_is_from": "our own calculations"}], "energy_above_that_mixture_meV_per_atom": 72}, "structure": {"cell": {"a": 5.148, "c": 23.709}, "sites": [["La", "3a", 0, 0, 0], ["Y", "6c", 0, 0, 0.1424], ["Co", "3b", 0, 0, 0.5], ["Co", "6c", 0, 0, 0.3267], ["Co", "18h", 0.1712, 0.8288, 0.2511]], "relaxed_in": "r²SCAN", "before_relaxation": {"source": "a calculated one from the Alexandria database", "space_group": "R-3m", "cell": {"a": 5.04, "c": 24.395}, "sites": [["La", "3a", 0, 0, 0], ["Y", "6c", 0, 0, 0.1402], ["Co", "3b", 0, 0, 0.5], ["Co", "6c", 0, 0, 0.3351], ["Co", "18h", 0.165, 0.835, 0.2509]]}}, "notes_on_the_results": {"notes": ["In a separate calculation of its elastic constants at 0 K, a strain lowered the structure's energy, so it came out mechanically unstable. These values are for it undistorted.", "The relaxed crystal is itself among the listed phases, one from Alexandria."]}, "run_times": {"relaxation_and_ground_state": ["The learned potential PET-OMat, first guess at the structure, which DFT may not use (12 atoms): 11 s on 4 vCPUs (AMD EPYC).", "r²SCAN single point, 3 runs (12 atoms, spin-polarised): from 33 s (64 k-points) to 54 s (196 k-points, light settings) on 4 vCPUs (AMD EPYC), summing to 2.2 min.", "r²SCAN relaxation, 4 runs (spin-polarised): from 16 s (12 atoms, 256 k-points, 4 steps) to 35 s (24 atoms, 98 k-points, 6 steps) on 16 vCPUs (AMD EPYC), summing to 1.8 min.", "r²SCAN single point, 8 runs (12 atoms, light settings): from 12 s (196 k-points) to 48 s (196 k-points, spin-polarised) on 4 vCPUs (AMD EPYC), summing to 3.8 min.", "r²SCAN single point, 10 runs (spin-polarised): from 13 s (24 atoms, 98 k-points, light settings) to 31 s (24 atoms, 128 k-points, light settings) on 16 vCPUs (AMD EPYC), summing to 3.5 min.", "r²SCAN relaxation (12 atoms, 196 k-points, spin-polarised, 11 steps): 2.5 min on 16 vCPUs (AMD EPYC).", "r²SCAN single point with band energies (12 atoms, 500 k-points, bands at 150 k-points, spin-polarised): 28 s on 16 vCPUs (AMD EPYC).", "Together these used 2.6 vCPU-hours."]}}